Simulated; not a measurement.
{"formula": "NbO2", "space_group": "P2_1/c", "property": "phonon spectrum", "method": {"name": "harmonic phonons by finite displacements in r²SCAN", "program": "The DFT code for the forces and phonopy 4.13 for the interpolation, with our own scripts for the force constants and sums", "known_error": "In our tests of r²SCAN on insulators without moments, the highest optical frequency at Γ, without any longitudinal shift, was typically 1.3% from the measured one (91 crystals) and the entropy at 298 K 1.2% (62), with nine in ten within about 6 and 4%, but one soft polar mode was 30% too low."}, "notes": ["The force constants are from frozen waves at 8 distinct wavevectors, on a superlattice that is at least 9 Å across.", "The LO–TO splitting is from Born charges and ε∞ found by perturbation theory with r²SCAN.", "On a superlattice under 10 Å across the displacements may be off by 5% or more, since it has few of the long waves on which they rest.", "The sums over the modes are given whether or not the crystal survives to each temperature, and leave out anharmonicity and thermal expansion.", "An instability between the calculated wavevectors could be missed, as could a weak one to a uniform strain.", "The Debye temperature is that of a Debye spectrum with the same mean frequency, and can lie far from the usual one, which rests on the sound waves.", "The dispersion's lines are in the reciprocal axes of the conventional cell, and run from Γ up to the wave that doubles the primitive cell. A point with * is interpolated, which is least sure for the lowest branches, and can make a real mode imaginary. At ζ = 0 the longitudinal modes have their shift for that direction. On a superlattice under 10 Å across, a low mode with * can be off by half or more, as one was in our test of HfVGe.", "Wavevectors q are in the reciprocal axes of the conventional cell."], "caution": "The crystal's structure or ground state is in some doubt; see the notes after the results.", "structure": {"cell": {"a": 5.692, "b": 4.845, "c": 5.7, "beta": 116.53}, "sites": [["Nb", "4e", 0.2309, 0.0227, 0.2156], ["O", "4e", 0.1242, 0.7281, 0.404], ["O", "4e", 0.4045, 0.1997, 0.6083]], "relaxed_in": "r²SCAN", "starting_structure": "a calculated one from the Open Quantum Materials Database"}, "values": {"has_imaginary_modes": false, "highest_frequency_cm-1": 770, "optical_frequencies_at_gamma_cm-1": [127, 131, 156, 163, 195, 206, 215, 220, 222, 257, 277, 282, 288, 296, 331, 340, 345, 392, 412, 428, 431, 434, 450, 458, 459, 563, 570, 579, 589, 641, 698, 707, 769], "frequencies_at_zone_boundary_cm-1": {"q = (1/2, 1/2, 1/2)": [77, 77, 107, 107, 170, 170, 198, 198, 239, 239, 244, 244, 276, 276, 301, 301, 310, 310, 344, 344, 391, 391, 418, 418, 458, 458, 466, 466, 559, 559, 584, 584, 707, 707, 742, 742], "q = (0, 0, 1/2)": [105, 105, 143, 143, 173, 173, 197, 197, 219, 219, 228, 228, 241, 241, 281, 281, 297, 297, 367, 367, 369, 369, 436, 436, 442, 442, 462, 462, 560, 560, 580, 580, 682, 682, 745, 745], "q = (0, 1/2, 0)": [105, 105, 135, 135, 170, 170, 202, 202, 208, 208, 229, 229, 253, 253, 283, 283, 316, 316, 365, 365, 375, 375, 403, 403, 434, 434, 469, 469, 568, 568, 609, 609, 696, 696, 755, 755], "q = (1/2, 0, 0)": [105, 112, 115, 130, 146, 179, 198, 204, 222, 234, 250, 261, 263, 266, 270, 280, 281, 308, 359, 370, 376, 377, 388, 427, 441, 456, 463, 478, 576, 585, 587, 629, 674, 714, 715, 750], "q = (1/2, 0, 1/2)": [109, 109, 144, 144, 178, 178, 212, 212, 219, 219, 227, 227, 260, 260, 295, 295, 317, 317, 354, 354, 380, 380, 410, 410, 435, 435, 467, 467, 566, 566, 608, 608, 698, 698, 754, 754], "q = (0, 1/2, 1/2)": [120, 120, 122, 122, 163, 163, 211, 211, 211, 211, 267, 267, 274, 274, 288, 288, 321, 321, 330, 330, 378, 378, 410, 410, 419, 419, 471, 471, 588, 588, 595, 595, 712, 712, 719, 719], "q = (1/2, 1/2, 0)": [125, 125, 160, 160, 170, 170, 199, 199, 226, 226, 253, 253, 270, 270, 295, 295, 296, 296, 330, 330, 358, 358, 405, 405, 451, 451, 470, 470, 558, 558, 593, 593, 709, 709, 727, 727]}, "dispersion_cm-1": {"(ζ, 0, 0)": {"ζ = 0": [0, 0, 0, 127, 131, 156, 163, 195, 206, 215, 222, 235, 257, 277, 287, 296, 300, 331, 345, 392, 398, 412, 428, 431, 436, 450, 458, 459, 563, 579, 589, 641, 678, 707, 711, 769], "ζ = 1/4*": [63, 65, 131, 132, 143, 151, 161, 205, 214, 223, 230, 241, 270, 271, 277, 294, 302, 324, 325, 375, 392, 409, 409, 425, 436, 452, 469, 470, 564, 585, 586, 638, 674, 708, 713, 763], "ζ = 1/2": [105, 112, 115, 130, 146, 179, 198, 204, 222, 234, 250, 261, 263, 266, 270, 280, 281, 308, 359, 370, 376, 377, 388, 427, 441, 456, 463, 478, 576, 585, 587, 629, 674, 714, 715, 750]}, "(0, ζ, 0)": {"ζ = 0": [0, 0, 0, 127, 132, 156, 163, 195, 206, 215, 220, 254, 277, 282, 288, 295, 310, 331, 340, 345, 392, 412, 428, 431, 435, 450, 458, 459, 570, 579, 589, 641, 669, 698, 745, 769], "ζ = 1/4*": [65, 72, 114, 128, 151, 166, 175, 198, 201, 209, 232, 243, 255, 274, 286, 287, 326, 329, 338, 343, 389, 399, 418, 422, 425, 446, 463, 467, 564, 577, 593, 626, 690, 696, 745, 765], "ζ = 1/2": [105, 105, 135, 135, 170, 170, 202, 202, 208, 208, 229, 229, 253, 253, 283, 283, 316, 316, 365, 365, 375, 375, 403, 403, 434, 434, 469, 469, 568, 568, 609, 609, 696, 696, 755, 755]}, "(0, 0, ζ)": {"ζ = 0": [0, 0, 0, 127, 131, 156, 163, 195, 206, 215, 222, 226, 257, 277, 282, 295, 296, 331, 345, 392, 412, 420, 428, 431, 448, 450, 458, 459, 563, 576, 579, 589, 641, 707, 717, 769], "ζ = 1/4*": [57, 68, 122, 144, 149, 173, 174, 197, 197, 216, 220, 225, 243, 262, 281, 291, 316, 318, 330, 373, 400, 404, 431, 433, 446, 447, 457, 462, 561, 566, 580, 588, 657, 700, 725, 763], "ζ = 1/2": [105, 105, 143, 143, 173, 173, 197, 197, 219, 219, 228, 228, 241, 241, 281, 281, 297, 297, 367, 367, 369, 369, 436, 436, 442, 442, 462, 462, 560, 560, 580, 580, 682, 682, 745, 745]}}, "density_of_states": {"bin_width_cm-1": 40, "percent_of_modes": [0, 1, 5, 6, 8, 10, 9, 10, 6, 7, 7, 9, 0, 1, 8, 2, 1, 5, 5, 1]}, "mean_frequency_cm-1": 365, "mean_frequency_by_element_cm-1": {"Nb": 239, "O": 429}, "debye_temperature_of_the_mean_frequency_K": 701, "widest_gap_cm-1": 76, "branch_groups": [{"branches": 28, "range_cm-1": [0, 478], "kinetic_energy_percent": {"O": 59, "Nb": 41}}, {"branches": 8, "range_cm-1": [554, 770], "kinetic_energy_percent": {"O": 94}}], "zero_point_energy_meV_per_atom": 68.0, "vibrational_free_energy_meV_per_atom": {"50 K": 68, "100 K": 67, "200 K": 59, "298 K": 45, "600 K": -37, "1000 K": -200}, "vibrational_entropy_J_per_K_mol_atoms": {"50 K": 0.7, "100 K": 3.5, "200 K": 11.1, "298 K": 17.8, "600 K": 32.8, "1000 K": 44.9}, "isochoric_heat_capacity_J_per_K_mol_atoms": {"50 K": 1.9, "100 K": 7.0, "200 K": 14.9, "298 K": 19.0, "600 K": 23.1, "1000 K": 24.2}, "isochoric_specific_heat_at_298_K_J_per_g_K": 0.456, "mean_on_site_force_constant_N_per_m": {"Nb": 396, "O": 203}, "rms_displacement_along_one_axis_at_298_K_Å": {"Nb": 0.057, "O": 0.078}, "rms_displacement_along_one_axis_at_0_K_Å": {"Nb": 0.031, "O": 0.056}, "rms_displacement_by_axis_at_298_K_Å": {"Nb": {"a": 0.056, "b": 0.057, "c": 0.058}, "O": {"a": 0.078, "b": 0.08, "c": 0.079}}}, "measured": ["Measured on NbO2 (low-temperature phase (distorted rutile), I41/a): Debye temperature 596 K (from elastic constants).", "Measured on NbO2 (tetragonal, I41/a): Debye temperature 594.8 K (296 K, from elastic constants, Hill average of measured single-crystal constants).", "Measured on NbO2 (I41/a): heat capacity 57.45 J/(mol K) (single crystal, 298 K).", "Measured on NbO2 (I41/a): heat capacity 57.51 J/(mol K) (298.15 K, evaluated compilation).", "Measured on NbO2 (I41/a): standard entropy 54.52 J/(mol K) (298 K).", "Measured on NbO2 (I41/a): standard entropy 54.55 J/(mol K) (298 K).", "Measured on NbO2 (tetragonal, I41/a): standard entropy 55 J/(mol K), or 18.3 J/(K·mol of atoms) (298 K)."], "ground_state": {"method": "r²SCAN", "program": "dft", "energy_above_hull_meV_per_atom": 0, "magnetic_order": "none"}, "notes_on_the_results": {"notes": ["The optical frequencies at Γ are without the shift of the longitudinal modes, which takes none above the highest.", "The zone's boundary is listed only where a wave doubles the cell. The softest mode there has 89% of its kinetic energy on Nb and 11% on O. Nb moves furthest.", "The remaining notes are on the crystal's structure and ground state.", "In r²SCAN, a gap as narrow as this crystal's is often half the real one, or less."]}, "run_times": {"this_property": ["r²SCAN single point, 82 runs: from 11 s (12 atoms, 480 k-points) to 93 s (24 atoms, 240 k-points) on 16 vCPUs, summing to 47 min.", "r²SCAN DFPT permittivity and Born charges with their ground state (12 atoms, 160 k-points, further k-points of its own for the field's response): 21 s on 16 vCPUs (AMD EPYC).", "phonopy, phonon spectrum and thermal properties from given force constants (12 atoms): 5 s on 4 vCPUs (AMD EPYC).", "phonopy, phonon density of states from given force constants (12 atoms): 3 s on 4 vCPUs (AMD EPYC).", "phonopy, phonon dispersion from given force constants (12 atoms): 2 s on 4 vCPUs (AMD EPYC).", "Together these used 13 vCPU-hours."]}}